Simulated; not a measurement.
{"material": "amorphous Sb₂₄Ge₁₈S₅₈", "family": "selector and phase-change alloys", "design": {"base": "S", "second": "Sb", "second_percent": 24, "third": "Ge", "third_percent": 18, "fourth": null, "fourth_percent": 0}, "nominal_atomic_percent": {"Ge": 18.0, "S": 58.0, "Sb": 24.0}, "method": "One cell of this glass, which learned potentials quenched from the melt and DFT then relaxed. One cell's values scatter about the glass's. The melts were cooled under a load, which was chosen to bring six trial glasses near their measured densities. So fast a quench leaves more disorder than a real glass has, and the composition may really crystallise or unmix. VASP then calculated the cells in r²SCAN+rVV10 at one k-point, without spin. A learned potential proposes how the ions follow a strain or a field, and directions in which it slides are pinned. That can leave one cell's modulus a fifth too high. The moduli are Voigt's averages, an upper bound. Neighbours are counted within 0.4 Å of the sum of their covalent radii but not across four-membered rings, and their means are over the atoms. The mean bond length averages each kind of bond's median. The formation energy is from the elements' crystals and molecules, with no correction. The electrons' responses are plain r²SCAN's. The spectrum is of independent electrons on a finer mesh, with the empty bands raised by HSE06's shift. Tauc's line is fitted where α is 100,000 to 400,000 per cm. The index is at 1550 nm, from that spectrum alone. The index leaves out the defects' absorption, below the Tauc gap or under 0.25 eV in r²SCAN. A nearly gapless cell's index can be a fifth from the others'.", "check_against_measurements": {"summary": "Against measurements on chalcogenide films and glasses, this method's mean error, and its root-mean-square error in a change, were: density 3% low and 4% (32 cases, and 1 with no value); Young's modulus 14% low and 20% (32 cases); index 7% high and 11% (18 cases); dielectric constant κ 4% high and 24% (8 cases, and 2 with no value); Tauc gap 22% low and 29% (27 cases). Over amorphous materials of all sorts, they were 1% high and 2% for 50 bond lengths, and 1% high and 13% for 53 coordination numbers. Between like materials the Tauc gap did no better than predicting no change. There were too few cases to judge dielectric constant κ. No formation energy or thermal conductivity was compared.", "properties": {"density": {"bar": "met", "least_change_taken_as_resolved": "10%"}, "Young's modulus": {"bar": "missed, with an error in a change of 20%, against a bar of 13% and 44% for predicting no change", "least_change_taken_as_resolved": "22%"}, "refractive index": {"bar": "missed, with an error in a change of 11%, against a bar of 3.5% and 22% for predicting no change", "least_change_taken_as_resolved": "13%"}, "mean bond length": {"bar": "missed, with an error in a change of 2.7% among films, against a bar of 2% and 22% for predicting no change", "least_change_taken_as_resolved": "4%"}, "mean coordination number": {"bar": "missed, with an error in a change of 13% (15% among films), against a bar of 10% and 69% for predicting no change", "least_change_taken_as_resolved": "17%"}}, "failed": {"Tauc gap, between like materials": "an error in a change of 29%, against a bar of 9% and 24% for predicting no change"}}, "atoms_in_the_cell": {"Ge": 18, "S": 58, "Sb": 24}, "density_g_per_cm3": 3.614, "youngs_modulus_gpa": 19.411, "mean_coordination": 2.6, "mean_bond_length_angstrom": 2.394, "formation_energy_ev_per_atom": -0.22, "bulk_modulus_gpa": 14.519, "shear_modulus_gpa": 7.599, "failures": [], "structure_from_the_learned_potential": {"cubic_cell_side_angstrom": 14.0, "positions_angstrom": {"Ge": [[4.562, 5.146, 7.088], [5.336, 5.673, 2.35], [11.673, 9.334, 13.63], [5.012, 12.871, 1.34], [6.588, 0.363, 12.878], [3.419, 9.159, 12.227], [0.486, 13.405, 6.902], [9.848, 2.258, 6.39], [11.958, 8.379, 7.36], [3.234, 4.249, 0.017], [2.808, 1.825, 7.717], [13.614, 1.863, 3.869], [5.693, 7.69, 11.108], [5.523, 2.349, 1.529], [10.05, 0.879, 4.381], [7.514, 3.772, 8.639], [1.873, 11.447, 13.475], [3.749, 12.693, 7.814]], "S": [[5.97, 0.477, 2.601], [4.513, 0.5, 6.802], [6.141, 5.808, 5.751], [6.576, 11.319, 1.298], [3.356, 10.943, 6.515], [8.118, 2.762, 10.5], [3.544, 7.132, 11.247], [0.729, 0.414, 2.486], [6.572, 2.525, 13.597], [4.493, 13.553, 13.299], [10.842, 4.11, 5.637], [13.11, 10.27, 7.575], [9.674, 8.771, 7.185], [8.452, 10.007, 3.919], [12.165, 7.267, 9.283], [11.294, 1.693, 7.997], [1.285, 5.261, 0.381], [12.107, 0.073, 4.44], [0.935, 1.461, 6.069], [8.906, 5.462, 8.171], [10.374, 10.557, 9.792], [6.245, 3.795, 3.1], [13.822, 2.296, 12.831], [5.347, 4.268, 8.997], [13.447, 8.054, 0.023], [12.81, 7.223, 5.724], [3.032, 3.57, 11.915], [6.892, 7.29, 2.471], [10.364, 1.606, 13.105], [3.299, 11.984, 2.348], [6.756, 11.414, 6.609], [3.315, 2.609, 1.485], [11.869, 10.746, 4.536], [4.886, 12.057, 9.646], [3.323, 3.614, 5.977], [11.485, 4.402, 10.927], [9.154, 5.13, 0.382], [11.9, 5.408, 2.805], [9.703, 2.257, 2.57], [1.806, 13.312, 8.757], [6.329, 7.981, 9.008], [8.328, 13.441, 9.32], [10.436, 9.71, 1.423], [7.373, 6.258, 11.72], [8.647, 13.227, 3.99], [3.004, 6.693, 7.478], [2.103, 10.596, 11.238], [8.434, 11.197, 12.52], [5.643, 9.582, 12.219], [3.596, 6.649, 3.328], [7.665, 2.442, 6.842], [12.199, 11.336, 12.812], [0.58, 4.324, 8.734], [12.857, 12.965, 9.964], [2.855, 9.491, 0.316], [0.02, 11.053, 1.853], [10.554, 7.897, 12.309], [4.988, 5.609, 0.154]], "Sb": [[7.122, 11.256, 9.024], [11.926, 1.984, 11.238], [1.386, 11.593, 5.157], [8.273, 12.813, 0.373], [1.338, 5.142, 6.529], [9.14, 11.502, 5.736], [11.92, 13.217, 7.658], [11.622, 5.074, 0.352], [0.764, 4.513, 12.076], [8.691, 7.435, 9.612], [0.233, 8.657, 2.268], [11.723, 11.808, 2.346], [10.204, 12.401, 11.377], [8.571, 7.444, 13.693], [6.504, 0.872, 10.2], [11.902, 2.253, 0.954], [5.896, 8.294, 6.01], [11.669, 8.371, 3.655], [12.125, 4.828, 8.574], [12.849, 10.475, 10.106], [9.665, 4.665, 3.554], [2.654, 13.84, 3.89], [8.562, 7.838, 5.071], [5.0, 8.728, 3.249]]}}, "structure_relaxed_by_dft": {"cubic_cell_side_angstrom": 14.09, "positions_angstrom": {"Ge": [[4.602, 5.115, 7.087], [5.369, 5.722, 2.404], [11.713, 9.491, 13.631], [5.133, 12.969, 1.383], [6.64, 0.393, 12.985], [3.434, 9.236, 12.438], [0.49, 13.51, 6.958], [9.874, 2.267, 6.314], [12.012, 8.462, 7.315], [3.257, 4.312, 0.027], [2.861, 1.836, 7.728], [13.748, 1.85, 3.971], [5.572, 7.553, 11.258], [5.541, 2.396, 1.521], [10.127, 0.853, 4.336], [7.55, 3.735, 8.615], [1.888, 11.558, 13.705], [3.748, 12.733, 7.892]], "S": [[6.068, 0.532, 2.589], [4.502, 0.42, 6.789], [6.197, 5.826, 5.797], [6.736, 11.448, 1.339], [3.315, 10.958, 6.626], [8.189, 2.725, 10.492], [3.361, 7.233, 11.394], [0.757, 0.366, 2.602], [6.547, 2.58, 13.644], [4.574, 13.618, 13.419], [10.83, 4.136, 5.597], [13.208, 10.344, 7.581], [9.752, 8.925, 7.26], [8.422, 9.954, 3.97], [12.289, 7.37, 9.263], [11.282, 1.653, 7.961], [1.294, 5.317, 0.365], [12.199, 0.084, 4.59], [0.913, 1.512, 6.174], [8.873, 5.474, 8.235], [10.447, 10.661, 9.848], [6.242, 3.807, 3.126], [13.946, 2.34, 12.788], [5.347, 4.129, 8.952], [13.516, 8.22, 13.973], [12.748, 7.335, 5.612], [3.086, 3.673, 11.996], [6.98, 7.246, 2.634], [10.489, 1.613, 13.105], [3.46, 12.104, 2.51], [6.823, 11.434, 6.645], [3.321, 2.629, 1.472], [11.893, 10.792, 4.446], [4.908, 12.087, 9.71], [3.269, 3.643, 5.968], [11.634, 4.534, 10.946], [9.286, 5.044, 0.358], [12.082, 5.311, 2.788], [9.847, 2.222, 2.492], [1.797, 13.402, 8.824], [6.273, 8.064, 9.188], [8.363, 13.509, 9.346], [10.592, 10.009, 1.421], [7.086, 5.97, 11.664], [8.795, 13.245, 3.878], [3.081, 6.675, 7.55], [2.155, 10.758, 11.491], [8.455, 11.348, 12.552], [5.675, 9.41, 12.474], [3.67, 6.756, 3.385], [7.689, 2.381, 6.825], [12.284, 11.52, 12.871], [0.574, 4.377, 8.778], [12.89, 13.139, 9.944], [2.868, 9.601, 0.449], [0.156, 11.06, 1.949], [10.422, 8.142, 12.448], [5.025, 5.655, 0.195]], "Sb": [[7.169, 11.298, 9.067], [12.013, 2.092, 11.226], [1.466, 11.729, 5.208], [8.391, 12.936, 0.325], [1.341, 5.205, 6.582], [9.216, 11.51, 5.696], [11.967, 13.326, 7.586], [11.733, 5.077, 0.346], [0.803, 4.599, 12.13], [8.474, 7.194, 9.995], [0.096, 8.628, 2.201], [11.99, 12.005, 2.312], [10.292, 12.518, 11.431], [8.995, 7.545, 0.334], [6.576, 0.84, 10.27], [12.004, 2.207, 0.903], [5.949, 8.311, 6.173], [11.521, 8.48, 3.442], [12.211, 4.985, 8.575], [12.929, 10.657, 10.084], [9.776, 4.728, 3.396], [2.769, 14.004, 3.96], [8.669, 7.848, 5.286], [5.179, 8.793, 3.391]]}}, "run_times": ["melt and quench on a learned NEP in LAMMPS, and an anneal on PET-MAD-S 1.6, 6 runs (100 atoms): 1,544 to 1,583 s each on 4 vCPUs (AMD EPYC).", "r²SCAN+rVV10 relaxation in VASP, 6 runs (100 atoms): 411 to 2,154 s each on 16 vCPUs (AMD EPYC).", "r²SCAN response to a field in VASP, 4 runs (100 atoms): 1,035 to 2,242 s each on 16 vCPUs (AMD EPYC).", "r²SCAN+rVV10 force constants in VASP, 4 runs (100 atoms): 276 to 727 s each on 16 vCPUs (AMD EPYC, Intel Xeon).", "r²SCAN+rVV10 elastic constants in VASP, 6 runs (100 atoms): 569 to 1,158 s each on 16 vCPUs (AMD EPYC, Intel Xeon).", "HSE06 levels in VASP, 4 runs (100 atoms): 128 to 219 s each on 16 vCPUs (AMD EPYC, Intel Xeon).", "r²SCAN optical spectrum in VASP, 4 runs (100 atoms): 382 to 724 s each on 16 vCPUs (AMD EPYC)."]}